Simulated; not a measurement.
{"material": "amorphous Al₀.₉Ta₀.₁O₁.₆ on 4H-SiC", "family": "amorphous insulators on GaN and silicon carbide", "design": {"channel": "4H-SiC", "host": "Al", "guest": "Ta", "share": 0.1, "nitrogen": 0}, "what": "one cell of amorphous Al₀.₉Ta₀.₁O₁.₆", "formula": "Al41Ta5O74", "method": "Quenched from the melt with the learned potential PET-MAD, which also gave the vibrations, and relaxed with its cell in r²SCAN (our DFT code). The gap with vibrations is from one snapshot, so its difference from the gap at rest is noisy. A gap is at Γ. It passes over one filled level for every 20 anions, and up to as many empty ones that are spread over fewer than ten atoms. The number of empty levels that are passed over is 2 in r²SCAN, 0 in HSE06, and in dielectric-dependent PBE0 0 at rest and 2 in the snapshot. So those four gaps may not all end on the same level. With no empty level passed over in each, and the same filled ones, the gaps would be 4.40, 5.54, 7.31 and 6.75 eV. Our DFT code is version 0.2.0, and VASP is version 6.6.1, in our patched build r10. PET-MAD gives forces in two ways, as the gradient of its energy and by a quicker direct prediction, which needn't agree with it. This cell was quenched with the gradient, and the glasses in the method's own check against measurements with the direct forces. The optical permittivity is from r²SCAN in VASP.", "check_against_measurements": {"summary": "Barriers for holes were compared with 18 photoemission values from three groups, mostly of simple oxides on GaN. A change of insulator within one group's values was 0.63 eV off, against 1.03 eV for predicting no change, but among the metal oxides alone it was hardly better than predicting no change. Barriers for electrons failed the same check (1.6 eV off, no better than no change), and oxynitrides, the interface's own dipole and the other properties are unchecked.", "properties": {"barrier for holes": {"bar": "missed, with an error in a change of 0.63 eV, where 0.5 was allowed and predicting no change gives 1.03", "least_change_taken_as_resolved": "0.65 eV"}}, "failed": {"barrier for electrons": "an error in a change of 1.63 eV, against a bar of 0.50 and 1.60 for predicting no change"}}, "known_limit": "Against 12 measured cases on GaN and SiC, ten of this method's conduction edges were within about 0.8 eV, as often high as low. MgO's was about 3 eV too low, and that of an oxide of Al and Ti 1.5 eV too high. So a change in the barrier for electrons between insulators was no better than predicting none.", "caveats": ["By our own rule, a cell is partly crystallised if its cations' strongest Bragg peak is over half a perfect crystal's. Glassy ones have 0.15 to 0.4 of it, and some lie between.", "The hybrid's gaps of these glasses can miss those of real films by about 2 eV either way. Silica's is 9.9 eV against a measured 8.9 (Afanas'ev and Stesmans, 2000), and MgO's barriers on GaN are 2.3 eV for holes and 0.1 for electrons, against a measured 1.2 and 2.8 (Supardan and colleagues, 2019)."], "quench_ps": 14.4, "partly_crystallised": false, "density_g_cm3": 3.688, "optical_permittivity_zz": 2.837, "gap_ev": {"r2scan": 4.614, "hse06": 5.536, "dielectric_dependent_pbe0": 7.309, "dielectric_dependent_pbe0_with_vibrations": 7.23}, "cations": {"Al": {"anions_around": 4.39, "median_bond_angstrom": 1.797}, "Ta": {"anions_around": 5.8, "median_bond_angstrom": 1.92}}, "largest_force_left_ev_angstrom": 0.052, "structure_from_learned_potential": {"lattice_angstrom": [[11.256, 0.0, 0.0], [0.0, 11.256, 0.0], [0.0, 0.0, 11.256]], "sites_fractional": [["O", 0.1133, 0.951, 0.6226], ["Al", 0.5066, 0.7206, 0.4264], ["O", 0.3491, 0.1813, 0.6327], ["O", 0.4512, 0.5911, 0.9059], ["Al", 0.6104, 0.604, 0.899], ["O", 0.8911, 0.2624, 0.8283], ["Al", 0.8183, 0.1827, 0.9339], ["O", 0.1077, 0.5555, 0.5574], ["O", 0.5549, 0.8257, 0.5347], ["Al", 0.8584, 0.6889, 0.3262], ["O", 0.2976, 0.9789, 0.4627], ["O", 0.3461, 0.9639, 0.199], ["O", 0.5325, 0.5809, 0.4832], ["Ta", 0.5785, 0.4224, 0.4683], ["O", 0.1661, 0.0494, 0.0233], ["O", 0.0463, 0.7954, 0.0289], ["O", 0.0473, 0.9345, 0.844], ["O", 0.5011, 0.3351, 0.5761], ["Al", 0.7506, 0.4387, 0.0102], ["Al", 0.7956, 0.2739, 0.2831], ["O", 0.1418, 0.1459, 0.4568], ["O", 0.9292, 0.2592, 0.5896], ["O", 0.7715, 0.5644, 0.2788], ["O", 0.2444, 0.507, 0.0406], ["O", 0.2809, 0.3172, 0.8619], ["Al", 0.4056, 0.522, 0.0398], ["Al", 0.3697, 0.6833, 0.8092], ["O", 0.8719, 0.564, 0.0426], ["Al", 0.1961, 0.239, 0.3233], ["Al", 0.1708, 0.4415, 0.1707], ["O", 0.6238, 0.6413, 0.7326], ["Al", 0.1571, 0.0088, 0.7633], ["O", 0.7173, 0.4893, 0.8614], ["Al", 0.8487, 0.9203, 0.4763], ["Al", 0.6405, 0.6238, 0.1873], ["O", 0.6925, 0.8812, 0.7654], ["O", 0.9436, 0.115, 0.0108], ["Al", 0.7423, 0.5342, 0.7116], ["O", 0.1425, 0.8782, 0.3407], ["Al", 0.0917, 0.5174, 0.3956], ["O", 0.7288, 0.0646, 0.8809], ["O", 0.6259, 0.7528, 0.9459], ["O", 0.5035, 0.9788, 0.944], ["Al", 0.5906, 0.7871, 0.689], ["O", 0.4461, 0.8119, 0.7587], ["Al", 0.1939, 0.7493, 0.002], ["O", 0.6049, 0.9694, 0.3309], ["Al", 0.6357, 0.0761, 0.2181], ["O", 0.4653, 0.3784, 0.039], ["Al", 0.4454, 0.9658, 0.7977], ["Al", 0.2992, 0.8944, 0.3324], ["O", 0.1231, 0.3594, 0.4155], ["O", 0.5438, 0.0299, 0.6981], ["O", 0.3657, 0.7548, 0.3619], ["O", 0.2189, 0.5476, 0.3009], ["Al", 0.1238, 0.9864, 0.4663], ["Al", 0.3571, 0.1215, 0.4888], ["O", 0.9278, 0.2317, 0.3504], ["O", 0.3036, 0.0385, 0.8126], ["O", 0.6984, 0.2783, 0.9861], ["O", 0.5445, 0.1938, 0.1768], ["O", 0.5057, 0.2325, 0.8156], ["Al", 0.5243, 0.189, 0.6514], ["Ta", 0.5236, 0.2414, 0.9768], ["O", 0.8761, 0.5877, 0.6751], ["O", 0.1197, 0.1614, 0.7466], ["O", 0.0923, 0.1602, 0.2247], ["Al", 0.3141, 0.6559, 0.2481], ["O", 0.5886, 0.7289, 0.295], ["O", 0.2141, 0.7454, 0.1617], ["Al", 0.072, 0.8236, 0.2058], ["Al", 0.4254, 0.2811, 0.2471], ["Al", 0.2762, 0.2039, 0.7653], ["O", 0.744, 0.743, 0.1466], ["O", 0.7844, 0.123, 0.2352], ["O", 0.964, 0.0055, 0.4154], ["O", 0.2222, 0.6783, 0.8678], ["O", 0.513, 0.1128, 0.4967], ["O", 0.8941, 0.0325, 0.7033], ["O", 0.2738, 0.3292, 0.2107], ["Al", 0.8839, 0.7268, 0.0658], ["Al", 0.6799, 0.8501, 0.248], ["O", 0.0289, 0.4711, 0.2415], ["Al", 0.7733, 0.2899, 0.5707], ["Al", 0.962, 0.1779, 0.7248], ["O", 0.0574, 0.733, 0.7008], ["O", 0.9602, 0.7114, 0.2105], ["O", 0.846, 0.8653, 0.9783], ["Ta", 0.6776, 0.9071, 0.9488], ["O", 0.1031, 0.4758, 0.8152], ["O", 0.7143, 0.4333, 0.5954], ["O", 0.7967, 0.8284, 0.3598], ["O", 0.9056, 0.8182, 0.5768], ["O", 0.9836, 0.9551, 0.1707], ["O", 0.9597, 0.6248, 0.4252], ["O", 0.658, 0.9548, 0.119], ["O", 0.633, 0.5377, 0.057], ["Al", 0.9875, 0.9518, 0.9994], ["Al", 0.9509, 0.0818, 0.2721], ["Al", 0.8902, 0.5009, 0.1858], ["Al", 0.9835, 0.8866, 0.6989], ["O", 0.7173, 0.3097, 0.4165], ["O", 0.0998, 0.3318, 0.0459], ["O", 0.8103, 0.3693, 0.1572], ["O", 0.3085, 0.851, 0.9696], ["O", 0.7311, 0.9907, 0.5455], ["O", 0.4361, 0.605, 0.1665], ["O", 0.508, 0.3902, 0.3207], ["Al", 0.5881, 0.9796, 0.489], ["Al", 0.0802, 0.1785, 0.0691], ["O", 0.3843, 0.1575, 0.0252], ["O", 0.6919, 0.1909, 0.6563], ["Al", 0.7244, 0.0362, 0.7073], ["Al", 0.9616, 0.6651, 0.5795], ["Al", 0.0244, 0.2513, 0.4681], ["Al", 0.1777, 0.4035, 0.9299], ["Ta", 0.1557, 0.5949, 0.715], ["Ta", 0.3279, 0.0006, 0.0398], ["O", 0.3181, 0.6068, 0.6831], ["O", 0.3451, 0.1937, 0.3531]]}, "structure_after_r2scan": {"lattice_angstrom": [[11.316, 0.347, 0.109], [0.347, 11.497, -0.048], [0.109, -0.048, 11.069]], "sites_fractional": [["O", 0.1156, 0.9466, 0.6226], ["Al", 0.514, 0.7212, 0.4211], ["O", 0.3439, 0.1854, 0.6274], ["O", 0.4575, 0.5966, 0.9093], ["Al", 0.6152, 0.6072, 0.9061], ["O", 0.8726, 0.2543, 0.8272], ["Al", 0.8093, 0.1712, 0.9333], ["O", 0.1153, 0.5613, 0.5626], ["O", 0.5623, 0.8219, 0.5317], ["Al", 0.8724, 0.6873, 0.3251], ["O", 0.3004, 0.9816, 0.4659], ["O", 0.3487, 0.962, 0.2], ["O", 0.5375, 0.5823, 0.4763], ["Ta", 0.5668, 0.4205, 0.4735], ["O", 0.1695, 0.0525, 0.0189], ["O", 0.0543, 0.8049, 0.0306], ["O", 0.0509, 0.9367, 0.8452], ["O", 0.495, 0.3401, 0.589], ["Al", 0.7246, 0.4131, 0.0094], ["Al", 0.7899, 0.2791, 0.2774], ["O", 0.1295, 0.1465, 0.4537], ["O", 0.9177, 0.2542, 0.5904], ["O", 0.794, 0.5674, 0.2696], ["O", 0.2401, 0.4965, 0.0372], ["O", 0.2781, 0.305, 0.861], ["Al", 0.3979, 0.521, 0.0342], ["Al", 0.3783, 0.6882, 0.8076], ["O", 0.903, 0.5826, 0.0377], ["Al", 0.185, 0.2381, 0.3178], ["Al", 0.181, 0.4571, 0.1813], ["O", 0.6285, 0.6414, 0.7378], ["Al", 0.1574, 0.0065, 0.7633], ["O", 0.7155, 0.4806, 0.865], ["Al", 0.8523, 0.9166, 0.4742], ["Al", 0.6749, 0.633, 0.1828], ["O", 0.692, 0.8785, 0.7648], ["O", 0.9394, 0.1123, 0.0081], ["Al", 0.7438, 0.5274, 0.7129], ["O", 0.1479, 0.8869, 0.3441], ["Al", 0.089, 0.5169, 0.4031], ["O", 0.7231, 0.0589, 0.8788], ["O", 0.6315, 0.7536, 0.9517], ["O", 0.5019, 0.9813, 0.9403], ["Al", 0.597, 0.7837, 0.6879], ["O", 0.4514, 0.8128, 0.7574], ["Al", 0.2036, 0.7605, 0.0048], ["O", 0.6083, 0.9705, 0.3357], ["Al", 0.6358, 0.0788, 0.2249], ["O", 0.4688, 0.381, 0.0214], ["Al", 0.4473, 0.965, 0.7916], ["Al", 0.3036, 0.8956, 0.3352], ["O", 0.1121, 0.3596, 0.42], ["O", 0.5395, 0.0229, 0.6815], ["O", 0.3692, 0.7553, 0.3648], ["O", 0.2144, 0.5549, 0.3099], ["Al", 0.121, 0.9919, 0.4679], ["Al", 0.3562, 0.1193, 0.4854], ["O", 0.9207, 0.2381, 0.348], ["O", 0.3028, 0.0377, 0.8036], ["O", 0.6861, 0.2638, 0.9925], ["O", 0.5383, 0.1937, 0.1809], ["O", 0.5029, 0.2167, 0.813], ["Al", 0.5173, 0.189, 0.6459], ["Ta", 0.5114, 0.2324, 0.9755], ["O", 0.8698, 0.5871, 0.6725], ["O", 0.1115, 0.1566, 0.7448], ["O", 0.0869, 0.1622, 0.2194], ["Al", 0.3099, 0.6577, 0.2574], ["O", 0.5941, 0.731, 0.2838], ["O", 0.2191, 0.7525, 0.1658], ["Al", 0.0773, 0.8347, 0.2108], ["Al", 0.4154, 0.2763, 0.2553], ["Al", 0.2645, 0.1977, 0.7607], ["O", 0.7616, 0.7524, 0.1451], ["O", 0.7808, 0.1297, 0.235], ["O", 0.959, 0.0078, 0.4162], ["O", 0.2325, 0.6814, 0.8731], ["O", 0.5119, 0.1186, 0.4881], ["O", 0.8929, 0.0297, 0.7034], ["O", 0.2667, 0.3304, 0.2129], ["Al", 0.9066, 0.733, 0.0677], ["Al", 0.6845, 0.8526, 0.2503], ["O", 0.0341, 0.4724, 0.2385], ["Al", 0.7624, 0.2845, 0.5726], ["Al", 0.9537, 0.1717, 0.7238], ["O", 0.0518, 0.7306, 0.716], ["O", 0.9763, 0.7262, 0.2189], ["O", 0.8522, 0.8683, 0.9753], ["Ta", 0.6831, 0.9022, 0.95], ["O", 0.1171, 0.4823, 0.813], ["O", 0.7073, 0.4275, 0.6017], ["O", 0.7983, 0.8229, 0.3639], ["O", 0.9165, 0.819, 0.5767], ["O", 0.9853, 0.963, 0.1721], ["O", 0.9601, 0.6195, 0.433], ["O", 0.6606, 0.9595, 0.1201], ["O", 0.6414, 0.5413, 0.0644], ["Al", 0.9864, 0.9539, 0.0003], ["Al", 0.9493, 0.0876, 0.2733], ["Al", 0.9034, 0.4941, 0.1632], ["Al", 0.9886, 0.886, 0.7012], ["O", 0.7073, 0.3135, 0.4139], ["O", 0.084, 0.3239, 0.029], ["O", 0.8121, 0.3715, 0.1452], ["O", 0.3135, 0.8559, 0.9673], ["O", 0.731, 0.9846, 0.5465], ["O", 0.4172, 0.5924, 0.1667], ["O", 0.4871, 0.3823, 0.3342], ["Al", 0.5854, 0.9797, 0.5001], ["Al", 0.0738, 0.1785, 0.061], ["O", 0.3764, 0.1593, 0.0344], ["O", 0.6842, 0.1839, 0.6522], ["Al", 0.7246, 0.0323, 0.7059], ["Al", 0.9631, 0.6643, 0.5892], ["Al", 0.0143, 0.2566, 0.4679], ["Al", 0.1735, 0.3967, 0.9304], ["Ta", 0.167, 0.6012, 0.7196], ["Ta", 0.3311, 0.0018, 0.04], ["O", 0.3279, 0.6148, 0.6805], ["O", 0.3326, 0.1866, 0.3491]]}, "run_times": ["r²SCAN and HSE06 on the channel's crystal in our DFT code (8 atoms): 8 s on 16 vCPUs (Intel Xeon).", "melt and quench of the insulator on the channel with PET-MAD, 10 runs (289 atoms): 625 to 1,471 s each on 16 vCPUs (AMD EPYC, Intel Xeon).", "r²SCAN relaxation of the stack in our DFT code, 10 runs (385 atoms): 147 to 243 s each on 16 vCPUs (AMD EPYC).", "melt, quench and vibrations of the glass with PET-MAD, on its energy's gradient, 6 runs (120 atoms): 2,343 to 4,882 s each on 4 vCPUs (AMD EPYC, Intel Xeon).", "r²SCAN relaxation of the glass in our DFT code, 6 runs (120 atoms): 90 to 386 s each on 16 vCPUs (AMD EPYC, Intel Xeon).", "levels of the glass in our DFT code, once with HSE06 and twice with dielectric-dependent PBE0, 6 runs (120 atoms): 142 to 368 s each on 16 vCPUs (AMD EPYC)."]}